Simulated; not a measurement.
{"formula": "MgCdS2", "space_group": "Pna2_1", "property": "large polarons", "method": {"name": "r²SCAN, by Fröhlich's model and Feynman's solution of it, from the band masses, the Born charges and the vibrations at Γ", "program": "dft", "known_error": "In our tests on six simple semiconductors and halides, the electrons' coupling lay within 20% of the value that follows from measurements in five (listed by Devreese, arXiv:cond-mat/0004497) and was half of it in CuCl (whose measured phonon we took from memory), and holes, edges of d or f bands and compounds of Pb, Bi or Po weren't tested."}, "notes": ["Masses are in electron masses, at the polar phonons' energy from each band edge, and α is the Fröhlich coupling. The model leaves out short-range forces, which can trap a carrier whatever its α.", "The remaining notes are on the crystal's structure and ground state.", "The gap in r²SCAN is typically 20 to 30% too narrow, by our tests."], "structure": {"cell": {"a": 7.085, "b": 8.175, "c": 6.623}, "sites": [["Mg", "4a", 0.0823, 0.1255, 0], ["Cd", "4a", 0.0853, 0.6244, 0.0002], ["S", "4a", 0.0766, 0.1184, 0.37], ["S", "4a", 0.0893, 0.6317, 0.3858]], "relaxed_in": "r²SCAN", "starting_structure": "a calculated one from the Alexandria database"}, "values": {"electron_frohlich_coupling": 0.827, "electron_polaron_binding_meV": 34, "electron_polaron_mass_m_e": 0.29, "hole_frohlich_coupling": 1.96, "hole_polaron_binding_meV": 83, "hole_polaron_mass_m_e": 2.5, "mean_longitudinal_polar_phonon_meV": 41}, "ground_state": {"method": "r²SCAN", "program": "dft", "energy_above_hull_meV_per_atom": 11, "magnetic_order": "none"}, "notes_on_the_results": {"notes": ["ε∞ is 4.47 and ε₀ is 7.49, and 1/ε∞ − 1/ε₀, as a mean over directions, is 0.0900. The longitudinal polar modes that screen most lie between 26 and 49 meV.", "Electrons, at Γ: the conductivity mass is 0.25, and α uses ⟨√m⟩² = 0.25. Summed over the polar modes, α is 0.83, and with a mean phonon of 41 meV the length √(ħ/2mω) is 19.3 Å. The polaron is bound by 34.4 meV, and its mass is 0.29.", "Holes, at Γ: the conductivity mass is 1.7, and α uses ⟨√m⟩² = 1.4, over 3 bands. Summed over the polar modes, α is 1.96, and with a mean phonon of 41 meV the length √(ħ/2mω) is 8.1 Å. The polaron is bound by 82.9 meV, and its mass is 2.5. The bands' mixing, which is left out, would make the polaron heavier. By direction and band, the masses run from about 0.28 to 2.4 or more, so one mass stands for them only roughly."]}, "run_times": {"this_property": ["r²SCAN DFPT Γ-point phonons, permittivity and Born charges with their ground state (16 atoms, 48 k-points, further k-points of its own for the field's response): 2.8 min on 16 vCPUs (Intel Xeon).", "r²SCAN single point with band energies (16 atoms, 36 k-points, bands at 56 k-points): 15 s on 16 vCPUs (AMD EPYC).", "Together these used 49 vCPU-minutes."]}}